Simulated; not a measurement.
{"material": "amorphous Sb₂₅As₅Te₄₅Se₂₅", "nominal_atomic_percent": {"As": 5.0, "Sb": 25.0, "Se": 25.0, "Te": 45.0}, "how_its_cells_were_made": "A learned potential (a NEP) cooled 6 melts of about 100 atoms (starting temperature 1200 K) at 0.7 K/ps, under 0.3 GPa, and another, PET-MAD, annealed them. VASP, in r²SCAN+rVV10 without spin, then relaxed each glass's atoms and volume at 0 K. The melts were cooled under a load, which was chosen to bring six trial glasses near their measured densities. So fast a quench leaves more disorder than a real glass has, and the composition may really crystallise or unmix.", "cell": "Number 5 of 6. One cell's values scatter about the glass's.", "atoms_in_the_cell": {"As": 5, "Sb": 25, "Se": 25, "Te": 45}, "structure": {"method": "A learned potential's quench, last relaxed in r²SCAN+rVV10 by our DFT code.", "cubic_cell_side_angstrom": 14.983, "positions_angstrom": {"As": [[6.66, 2.94, 13.95], [11.27, 6.74, 4.19], [12.73, 6.8, 7.53], [8.24, 3.21, 5.99], [12.66, 4.37, 10.09]], "Sb": [[0.66, 3.55, 12.26], [7.85, 12.87, 12.72], [11.37, 6.28, 12.11], [12.19, 2.15, 5.11], [0.56, 4.84, 1.31], [5.94, 7.27, 2.7], [3.3, 8.96, 4.77], [5.31, 3.19, 2.66], [9.7, 1.2, 0.93], [13.02, 13.5, 11.49], [14.6, 9.52, 12.42], [4.34, 13.17, 11.8], [0.05, 0.54, 5.99], [9.6, 2.44, 12.21], [13.18, 13.77, 2.01], [0.93, 9.24, 8.3], [2.67, 7.73, 11.38], [7.04, 10.99, 3.32], [7.33, 5.5, 14.71], [0.98, 0.78, 14.94], [4.13, 7.03, 8.0], [11.51, 0.9, 8.79], [1.54, 12.29, 4.34], [0.42, 12.64, 8.96], [13.04, 8.06, 0.74]], "Se": [[5.14, 6.95, 0.24], [0.26, 7.58, 10.27], [4.62, 9.84, 2.64], [12.53, 1.25, 2.61], [10.37, 7.53, 14.25], [3.68, 9.29, 9.6], [7.34, 4.81, 2.34], [14.32, 3.34, 14.53], [6.36, 2.08, 4.96], [13.5, 9.08, 7.23], [12.82, 12.26, 9.19], [6.27, 14.87, 12.3], [1.37, 1.06, 12.36], [11.25, 0.06, 6.31], [12.26, 2.47, 11.54], [14.12, 7.07, 13.44], [0.49, 12.6, 11.65], [10.01, 0.14, 13.53], [13.58, 14.74, 14.62], [1.8, 7.24, 6.86], [6.96, 1.51, 0.88], [6.01, 11.18, 11.82], [5.41, 8.52, 6.2], [2.14, 9.53, 13.14], [3.0, 11.14, 6.17]], "Te": [[11.72, 11.66, 13.21], [7.19, 5.66, 6.05], [9.0, 5.29, 10.52], [11.01, 3.63, 8.13], [9.22, 9.65, 10.94], [0.22, 0.53, 8.86], [13.42, 5.73, 5.15], [9.87, 3.38, 3.93], [9.41, 13.0, 10.25], [2.15, 4.4, 9.36], [12.08, 9.31, 3.61], [10.61, 12.67, 1.29], [14.17, 12.76, 5.8], [12.83, 5.29, 1.94], [13.91, 10.88, 14.9], [1.35, 2.54, 2.92], [8.98, 10.23, 6.85], [2.88, 4.9, 13.61], [2.61, 14.79, 5.15], [7.66, 8.8, 8.79], [6.56, 12.61, 1.02], [3.45, 1.33, 9.04], [4.97, 4.13, 11.0], [4.11, 2.73, 14.74], [2.1, 13.1, 0.43], [14.75, 9.15, 4.19], [9.81, 12.58, 3.96], [4.17, 13.59, 8.98], [7.62, 12.61, 7.51], [10.11, 3.76, 14.79], [8.13, 14.93, 4.18], [5.82, 2.99, 8.57], [11.67, 8.52, 10.41], [8.45, 9.28, 14.21], [4.24, 13.83, 2.02], [4.47, 4.64, 6.07], [3.62, 5.64, 3.46], [8.76, 0.65, 9.58], [1.48, 3.5, 5.54], [14.65, 3.93, 8.21], [0.77, 8.74, 1.57], [6.1, 13.34, 5.25], [6.61, 6.35, 11.58], [8.66, 8.87, 1.97], [10.27, 7.14, 6.67]]}}, "density": {"method": "The volume that VASP's r²SCAN+rVV10 gave after the learned potential's quench.", "known_error": "It was about 4% under the measured density in 32 chalcogenide glasses and films.", "g_per_cm3": 5.5}, "thermal_conductivity": {"method": "Calculated by the harmonic theory of Allen and Feldman, in r²SCAN+rVV10 without spin, by our plane-wave PAW DFT code. That relaxed the cell's atoms again at its volume, to 0.003 eV/Å, and found its force constants by perturbation theory, at 300 eV and Γ. They were interpolated to 4×4×4 wavevectors, with the long-ranged forces of the Born charges. A mode's diffusivity sums its couplings to the others by the heat flux, and we gave that sum's delta function a Gaussian's standard deviation of 0.29 meV, which is four spacings of the lower half of the modes. The modes have Bose–Einstein statistics, and the structure is frozen at every temperature. Anharmonicity, the long free paths of sound waves, any electrons' heat and a film's interfaces are left out.", "known_error": "It usually reads low, and it failed its check on changes. For about 35 chalcogenide glasses and films at room temperature, it gave a median of about 0.75 of the measured value, and 0.6 to 1.15 for eight in ten. Most bulk selenides read about 0.7, as did Ge₂Sb₂Te₅, the best-measured film, while one laboratory's films and two Te-rich glasses mostly read high. It followed the changes among bulk Ge–Ga–Se glasses, but among like tellurides it did worse than assuming none. Other temperatures are unchecked, and many such glasses soften or crystallise below 600 K.", "at_300_k_w_per_m_k": 0.148, "along_x_y_and_z_at_300_k_w_per_m_k": [0.138, 0.143, 0.164], "by_temperature_w_per_m_k": {"100 K": 0.138, "150 K": 0.144, "200 K": 0.146, "250 K": 0.147, "300 K": 0.148, "400 K": 0.149, "500 K": 0.149, "600 K": 0.149}}, "dielectric_response": {"method": "Perturbation theory in r²SCAN+rVV10 by our DFT code, on one shifted k-point, with the ions' part from the harmonic modes at Γ. One soft mode can dominate that part in a cell.", "known_error": "These weren't checked against measurements, and defect levels in a quenched cell's gap can inflate them. In 99 chalcogenide cells the electronic constant was a median 6% above that of a method in VASP, and the static one 9%. In this cell, the program warned that the k-points may be too few for this response.", "electronic_dielectric_constant": 16.5, "static_dielectric_constant": 36.6, "mean_born_charges_e": {"As": 1.0, "Sb": 3.33, "Se": -2.2, "Te": -0.74}}, "run_times": ["r²SCAN+rVV10 relaxation, perturbation theory with a field and Allen–Feldman sums in our DFT code (100 atoms): 3,431 s on 16 vCPUs (AMD EPYC)."]}